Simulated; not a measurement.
{"step": "Si3H8* → SiH3SiHSiH3* + H*", "face": "Mo₃Si(110)", "about": "Part of a network of reactions for the thermal atomic layer deposition of Mo3Si on itself. The slab was cut from the crystal at rev-vdW-DF2's lattice (a = 4.891 Å), and is 6.7 Å thick, with its lowest 44% of atoms held and Si outermost. In rev-vdW-DF2 it had the lowest surface energy of 15 endings of 5 low-index faces that aren't polar, each in its smallest cell, at chemical potentials midway between those of the film's equilibria with its two neighbouring solids. In rev-vdW-DF2's tests of this slab with Cl, CO and an adatom, a finer k-mesh than the energies' moved an energy of adsorption by up to 0.008 eV (0.5%), a wider cell (where the site was the same) by 0.005 eV (0.3%), and more held layers by 0.05 eV (3.1%), where the percentages are of those energies' mean size.", "method": "Plane-wave PAW DFT in our DFT code. rev-vdW-DF2 made the structures and vibrations, from starts that learned potentials proposed, and r²SCAN+rVV10, optB88-vdW and RPBE are single points on those structures. optB88-vdW is close kin to rev-vdW-DF2, so their agreement shows little, and RPBE has no dispersion, so it binds large fragments too weakly. A star marks what is adsorbed. Each fragment is alone in its cell on a clean face, where a film that grows is crowded and rough. Energies are electronic, with no zero-point energy unless they say so. The slab is Mo48Si24, with its lowest 32 atoms held, in a cell of 1.35 nm² by 25 Å, with a dipole correction. Its k-mesh is 2×2 shifted for structures and 3×3 shifted for energies, which are extrapolated from a Gaussian smearing of 0.2 eV. Each energy had a search for lower electronic states. rev-vdW-DF2's also tested for a magnet, and the other methods have spin only where it found one. Wavenumbers are with the slab held still, so by the reduced mass the stretch of a bond to one of its atoms is too low, by up to about half where that atom is much the lighter. Reactants and products are each at their lowest found, and apart, from runs that aren't among those timed here. For a metal complex that any cycle doses, a whole silane, H2, O2, O3 and N2O, that is only among the forms in which it lands from the gas. Free molecules and solids were relaxed in rev-vdW-DF2 too, in cells and meshes of their own, and each method has one cutoff for them and the slab. Atoms count as bonded within 1.22 times the sum of their covalent radii plus 0.1 Å, and hollows of different stacking aren't told apart.", "search": "The learned potential PET-MAD began 18 scans and 40 guesses with the bonds half made, and refined the lowest, which it also tried at 24 other places. Another learned potential climbed from 32 copies of the lowest tops. DFT tried 4 of the lowest paths, and a lower one may exist. Moves between sites and conformers are taken to be faster than the step. One calculator jumped between all these structures, which is the likely cause of any warning on its trajectory's energy.", "known_errors": ["Against 15 barriers of small molecules on Ru, Rh, Ir and NiAl, derived from measurements (three are those of functionals that match molecular beams, one of them RPBE), the mean absolute error was 0.41 eV (46% of the mean size) in rev-vdW-DF2, 0.50 (55%) in r²SCAN+rVV10, 0.35 (39%) in optB88-vdW and 0.16 (18%) in RPBE. On average rev-vdW-DF2 put the 7 from the gas 0.56 eV (77%) too low, the 5 splittings on the surface 0.29 eV (31%) too low and the 3 recombinations 0.28 eV (22%) too high. In rev-vdW-DF2, 29 differences between them of over 0.2 eV (0.87 on average) were 58% off, and 86% had the right sign. So rev-vdW-DF2 missed our pass mark (0.2 eV and 25%, with differences under 50% off and 85% right in sign). RPBE met it. Trends between faces are barely tested. No measured case had a halogen, a precursor or a large ligand, or was on Mo or a silicide.", "A random 162 steps were searched again on PET-MAD alone, about three times as hard and from another seed. In rev-vdW-DF2 its top was over 0.1 eV lower (about 14% of a typical barrier) in 24, and that much higher in 11. Only 10 of the lower ones were converged saddles that lead to the products, and those were at most 0.5 eV lower.", "As a test of the program alone, VASP made r²SCAN+rVV10 single points on the same structures for 1099 steps of smaller fragments without spin. Its barriers differed from our DFT code's by a mean 0.004 eV (0.6% of their mean size), and by at most 0.03."], "outcome": "The top is a saddle that was converged on DFT's forces, with a negative curvature along its mode. DFT relaxations from its two sides gave the structures before and after it. Those could stop at 0.05 eV/Å, so either may be a shelf and no true minimum.", "top_above_the_reactants_eV": {"rev-vdW-DF2": 0.43, "r²SCAN+rVV10": 0.39, "optB88-vdW": 0.49, "RPBE": 0.53, "range": "0.14 eV, 30% of their mean size (0.10 eV without RPBE)"}, "top_above_the_free_molecule_eV": {"rev-vdW-DF2": -1.73, "r²SCAN+rVV10": -1.87, "optB88-vdW": -1.46, "RPBE": -0.42, "range": "1.45 eV, 106% of their mean size (0.41 eV without RPBE)", "signs": "agree"}, "reaction_energy_eV": {"rev-vdW-DF2": -0.19, "r²SCAN+rVV10": -0.28, "optB88-vdW": -0.1, "RPBE": -0.27, "range": "0.18 eV, 86% of their mean size (0.18 eV without RPBE)", "signs": "agree"}, "rates": {"about": "By transition-state theory, at kT/h over the highest in free energy of the top and the two sides, with no tunnelling, diffusion or count of equivalent paths. Where two fragments meet, a constant is per site, and is to be multiplied by both coverages. The adsorbate's atoms vibrate harmonically on a rigid slab, with imaginary modes and those under 50 cm⁻¹ raised to that, which understates the entropy of what is loosely bound.", "°C": [200, 300, 400], "forward": {"rev-vdW-DF2_zero_point_change_to_the_top_eV": -0.07, "rev-vdW-DF2_prefactor_over_the_top_at_300_°C_per_s": "8.8e+12", "log10_rate_constant_per_s": {"rev-vdW-DF2": [9.0, 9.8, 10.3], "r²SCAN+rVV10": [9.5, 10.2, 10.7], "optB88-vdW": [8.4, 9.2, 9.9], "RPBE": [7.9, 8.9, 9.6], "range": [1.6, 1.3, 1.1], "range_without_RPBE": [1.1, 1.0, 0.8]}}, "backward": {"rev-vdW-DF2_zero_point_change_to_the_top_eV": -0.08, "rev-vdW-DF2_prefactor_over_the_top_at_300_°C_per_s": "4.9e+12", "log10_rate_constant_per_s": {"rev-vdW-DF2": [6.8, 7.9, 8.7], "r²SCAN+rVV10": [6.3, 7.5, 8.4], "optB88-vdW": [7.1, 8.1, 8.9], "RPBE": [4.9, 6.3, 7.3], "range": [2.2, 1.8, 1.6], "range_without_RPBE": [0.8, 0.6, 0.5]}}, "from_the_gas": {"about": "Of an ideal gas that is trapped at every collision, and then either leaves or takes this step, on 15 sites a nm².", "collisions_per_site_and_s_at_10_Pa": [8400.0, 7600.0, 7000.0], "log10_chance_per_collision": {"rev-vdW-DF2": [0.0, 0.0, 0.0], "r²SCAN+rVV10": [0.0, 0.0, 0.0], "optB88-vdW": [0.0, 0.0, 0.0], "RPBE": [-1.3, -2.1, -2.6], "range": [1.3, 2.1, 2.6], "range_without_RPBE": [0.0, 0.0, 0.0]}}}, "in_rev-vdW-DF2": {"apart": {"Si3H8*": "Si to 1 Mo; H to 1 Mo (×3); Si to 2 Mo and 2 Si", "H*": "H to 3 Mo", "SiH3SiHSiH3*": "Si to 2 Mo and 2 Si; H to 1 Mo (×2); Si to 2 Mo and 1 Si"}, "along_the_path": {"before": {"eV_against_the_top_on_the_structures_mesh": -0.06, "parting_Si5–H7_Å": 1.74, "bonded": "Si to 1 Mo; H to 1 Mo (×3); Si to 1 Mo and 1 Si (×2)"}, "top": {"eV_against_the_top_on_the_structures_mesh": 0.0, "parting_Si5–H7_Å": 2.11, "bonded": "Si to 1 Mo; H to 1 Mo (×3); Si to 1 Mo and 1 Si (×2)"}, "after": {"eV_against_the_top_on_the_structures_mesh": -0.01, "parting_Si5–H7_Å": 2.34, "bonded": "Si to 1 Mo; H to 1 Mo (×2); Si to 1 Mo and 1 Si (×2); H to 1 Mo and 1 Si"}}, "at_the_top": {"bonds_to_the_slab_Å": {"Si1–Mo(s)": [2.93], "H3–Mo(s)": [1.88], "Si5–Si(s)": [2.4], "Si5–Mo(s)": [2.56], "H7–Mo(s)": [1.79], "Si8–Si(s)": [2.39], "Si8–Mo(s)": [2.63], "H9–Mo(s)": [1.8]}, "own_bonds_Å": {"Si1–H2": 1.5, "Si1–H3": 1.62, "Si1–H4": 1.5, "Si1–Si5": 2.32, "Si5–H6": 1.5, "Si5–Si8": 2.73, "Si8–H9": 1.73, "Si8–H10": 1.5, "Si8–H11": 1.5}, "bader_charge_e": -0.54, "bader_charges_e": {"Si1": 1.74, "Si5": 0.7, "Si8": 1.58}, "work_function_eV": {"clean": 4.7, "with_it": 4.43}, "d_band_centre_of_the_bonded_atoms_when_clean_eV": -0.28, "largest_move_of_a_slab_atom_Å": 0.18, "wavenumbers_cm-1": "414i 78 90 112 151 191 204 284 303 350 409 428 445 472 486 544 560 618 643 671 684 891 911 975 1164 1569 1577 1597 2080 2089 2102 2121 2133", "structure_Å": "Si1 0.00 0.00 2.35; H2 0.39 -1.44 2.52; H3 -1.20 0.27 1.29; H4 -0.89 0.35 3.50; Si5 1.72 1.49 1.86; H6 2.58 2.05 2.95; H7 3.43 0.49 1.12; Si8 -0.25 3.38 1.89; H9 -1.72 4.04 1.26; H10 -0.95 2.59 2.95; H11 0.33 4.61 2.51; Mo(s) -0.62 0.42 -0.49; Mo(s) 2.60 0.77 -0.44; Si(s) 1.01 2.77 -0.05; Mo(s) -1.40 3.61 -0.46"}}, "doubts": ["Some of these results are doubtful; see the notes after them."], "notes_on_the_results": {"doubts": ["On PET-MAD the molecule broke as it landed in 9 of 48 tries, so it probably also has a faster way to split than this one."]}, "run_times": ["a search for a fragment's poses with the learned potential PET-MAD (83 atoms): 602 s on 16 vCPUs (AMD EPYC).", "a search for a step's saddles with the learned potential PET-MAD (83 atoms): 1,526 s on 16 vCPUs (AMD EPYC).", "rev-vdW-DF2 search for a saddle and its ends in our DFT code, with the learned potential PET-MAD choosing the steps, 2 runs (83 atoms): 302 to 681 s each on 16 vCPUs (AMD EPYC).", "rev-vdW-DF2 relaxation of a slab in our DFT code (72 atoms): 31 s on 16 vCPUs (AMD EPYC).", "rev-vdW-DF2 single point on a slab in our DFT code, with a search for lower electronic states, 3 runs (72 to 83 atoms): 15 to 463 s each on 16 vCPUs (AMD EPYC).", "r²SCAN+rVV10 single point on a slab in our DFT code, with a search for lower electronic states, 2 runs (72 to 83 atoms): 108 to 205 s each on 16 vCPUs (AMD EPYC).", "optB88-vdW single point on a slab in our DFT code, with a search for lower electronic states, 2 runs (72 to 83 atoms): 43 to 55 s each on 16 vCPUs (AMD EPYC).", "RPBE single point on a slab in our DFT code, with a search for lower electronic states, 2 runs (72 to 83 atoms): 35 to 55 s each on 16 vCPUs (AMD EPYC, Intel Xeon).", "searches for saddles and their ends with a learned potential, and not DFT (83 atoms): 19 s on one shared H100.", "rev-vdW-DF2 force constants of an adsorbate by finite differences in our DFT code, 2 runs (83 atoms): 617 to 657 s each on 16 vCPUs (AMD EPYC)."]}